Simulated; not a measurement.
{"formula": "SrNH", "space_group": "Pnma", "property": "point defect", "of": {"defect": "H vacancy"}, "method": {"name": "HSE06 supercell at one k-point, with the atoms held where r²SCAN left them after a search in PBEsol, and corrected for its size", "program": "VASP 6.6.1, with our DFT code for the band gap and the permittivities, and pydefect 0.10.1 for the correction"}, "notes": ["Each charge's spin was chosen at a k-point that splits degenerate levels, and in PBEsol unless another came close there, so a higher one may be the true one. Only the nearest neighbours are listed, so longer bonds may be left out.", "The remaining notes are on the crystal's structure and ground state.", "The gap in r²SCAN is typically 20 to 30% too narrow, by our tests."], "caution": "Some of these results are doubtful; see the notes after them.", "structure": {"cell": {"a": 7.535, "b": 3.945, "c": 5.6}, "sites": [["Sr", "4c", 0.1472, 0.25, 0.1918], ["N", "4c", 0.1156, 0.25, 0.7371], ["H", "4c", 0.018, 0.25, 0.6084]], "relaxed_in": "r²SCAN", "starting_structure": "a calculated one from the Materials Project"}, "values": {"host_band_gap_eV": 3.17, "stable_charges": [3, 2, -1], "further_charges_may_be_stable": true, "transition_levels": [{"charges": "+3/+2", "above_valence_band_eV": 1.09, "below_conduction_band_eV": 2.08}, {"charges": "+2/-1", "above_valence_band_eV": 1.23, "below_conduction_band_eV": 1.94}]}, "ground_state": {"method": "r²SCAN", "program": "our DFT code", "energy_above_hull_meV_per_atom": 0, "magnetic_order": "none"}, "notes_on_the_results": {"notes": ["Charges from +3 to −1 were calculated, in a supercell of 72 atoms whose images lie 10.2 Å apart. There, at one mean-value k-point, away from Γ, VASP relaxed about 23 defect structures with PBEsol, and then, with r²SCAN, the best at each charge that the defect held. A relaxation stops, often at its first step in the second functional, once it is predicted to gain under 4 meV more in the first or 8 meV in the second, and that gain is counted. One that runs out of steps may have up to 50 meV left. The size correction (after Kumagai and Oba) uses a static permittivity of 18 to 45 by axis.", "VASP then ran HSE06 on five of the defect's structures and on the perfect cell, with the atoms held. Those are the states that were stable in r²SCAN or might become so, and the hybrid hasn't tested any other charge. The valence-band top is the perfect cell's highest level, moved by r²SCAN's step from its k-point to the true top, and the gap of 3.2 eV is HSE06's by our DFT code.", "As the Fermi level rises through the gap, the defect's charge goes from +3 to +2, then −1. (+3/+2) lies 1.09 eV above the valence-band top and 2.08 eV below the conduction-band bottom. (+2/−1) lies 1.23 eV above the valence-band top and 1.94 eV below the conduction-band bottom. It takes more than one electron at once (negative U), and there the charge +1 lies 0.57 eV higher and 0 lies 0.05 eV higher.", "Counting from the valence-band top, the study from r²SCAN's energies, in the same gap, has (+3/+2) at 1.01 eV; (+2/0) at 1.11 eV; (0/−1) at 1.17 eV.", "At a charge of −1, its nearest N (at first 1.03 Å away) moves about 0.05 Å inwards. At a charge of +2, with one unpaired electron and 81% of the atoms' spin on two N, one N atom nearby moves 3.1 Å, into the empty site, and then has 1 N at 1.26 Å. At a charge of +3, with two unpaired electrons and 88% of the atoms' spin on two N, one N atom nearby moves 2.4 Å, into the empty site, and then has 1 N at 1.28 Å.", "Where this defect's charge is +3 or +2, an atom has left its site, or a carrier lies some way off, so the defect has no clear centre. The size correction's point charge is then put at whichever of several places, among the defect's parts, makes the correction largest. One point charge describes so extended a defect only roughly, so those energies and their levels are less sure.", "HSE06 often makes so wide a gap too narrow, by a few tenths of an eV or, in the widest, by over 2 eV, so levels may lie further from one edge or both than is given, and one just inside the true gap may be missed.", "At positive charges the search also started with the atom that has lost its H bonded to a neighbouring one. A lower form that none of the starts leads to isn't ruled out.", "The remaining notes are on the crystal's structure and ground state.", "Learned potentials relaxed some other structures of this formula and put them higher, and DFT didn't calculate them, so one may still be lower."], "on_the_method": {"known_error": "This sort of defect wasn't checked systematically, but donors' levels deeper than 0.1 eV were 0.3 eV from measured ones on average, and anion vacancies' 0.5 eV."}}, "run_times": {"this_property": ["Our DFT code, r²SCAN single point (12 atoms, 48 k-points): 6 s on 4 vCPUs (Intel Xeon).", "Our DFT code, HSE06 single point with band energies (12 atoms, 64 k-points, bands at 1 k-point): 32 s on 16 vCPUs (AMD EPYC).", "Our DFT code, r²SCAN single point with band energies (12 atoms, 108 k-points, bands at 4 k-points): 8 s on 4 vCPUs (Intel Xeon).", "Our DFT code, r²SCAN DFPT Γ-point phonons, permittivity and Born charges with their ground state (12 atoms, 96 k-points, further k-points of its own for the field's response): 24 s on 16 vCPUs (AMD EPYC).", "pydefect, finite-size charge corrections, 31 runs: 1 to 5 s each on 4 vCPUs, summing to 87 s.", "Its runs, timed or not, include those on the perfect crystal, and the semilocal search for the defect's structures."]}}